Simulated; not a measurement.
{"formula": "Bi2SiO5", "space_group": "Cmc2_1", "property": "dielectric response", "method": {"name": "r²SCAN perturbation theory, at 0 K", "program": "dft", "known_error": "In our tests of r²SCAN on salts of Pb or Bi, without spin–orbit coupling, the static permittivity was typically 17% from the measured one and up to 68% (12 crystals), and no electronic permittivity under 10 was compared with a measurement."}, "notes": ["r²SCAN can greatly overstate the polar distortion of a salt of Pb or Bi, and the frequencies and the static permittivity may then be well off.", "The indices and the reflectance, at normal incidence, hold well below the gap and above the vibrations, and the polarisability is by Clausius and Mossotti's relation. A single permittivity is a mean over directions, and the single index and the reflectance follow from the mean electronic permittivity. The principal indices are listed lowest first, and the birefringence is their spread.", "Tensors have x along a and y in the plane of a and b, and a Born tensor is that of the atom at its site's listed position, with a row for each direction of the field. An element's sites are numbered in the structure's order.", "The listed frequencies are harmonic, at Γ and transverse, with each degenerate set given once. Stability away from Γ wasn't calculated.", "The static permittivity is for a cell that keeps its shape, so it leaves out any part from a piezoelectric strain.", "The remaining notes are on the crystal's structure and ground state.", "With spin–orbit coupling a gap in r²SCAN is usually too narrow, so it needn't be nearer the real one than the gap without."], "values": {"static_permittivity": 34.8, "electronic_permittivity": 4.55, "ionic_permittivity": 30.2, "refractive_index": 2.13, "principal_refractive_indices": [2.043, 2.171, 2.184], "birefringence": 0.141, "reflectance_below_the_gap": 0.131, "electronic_polarisability_Å3_per_formula_unit": 14.5, "static_permittivity_tensor": [[16.4, 0, 0], [0, 45.8, 0], [0, 0, 42.1]], "electronic_permittivity_tensor": [[4.17, 0, 0], [0, 4.71, 0], [0, 0, 4.77]], "born_charges_e": [{"site": "Bi", "mean": 4.3, "tensor": [[3.4, 0.53, -0.27], [0.46, 4.69, 0.11], [-0.1, 0.35, 4.81]]}, {"site": "Si", "mean": 3.81, "tensor": [[4.75, 0, 0], [0, 3.36, 0.34], [0, 0.39, 3.32]]}, {"site": "O1", "mean": -2.39, "tensor": [[-2.15, 0, 0], [0, -2.25, -1.01], [0, -1.04, -2.77]]}, {"site": "O2", "mean": -2.42, "tensor": [[-2.76, 0.94, 0.43], [0.87, -2.32, 0.09], [0.26, 0.23, -2.18]]}, {"site": "O3", "mean": -2.58, "tensor": [[-1.94, -0.16, -0.19], [-0.4, -2.92, -0.04], [-0.24, 0.29, -2.9]]}], "infrared_active_frequencies_cm-1": [59, 72, 78, 99, 120, 126, 139, 148, 151, 165, 177, 218, 264, 275, 276, 289, 296, 349, 350, 381, 433, 438, 441, 442, 484, 538, 540, 567, 676, 858, 928, 948, 986, 1031], "permittivity_that_each_adds": [9.84, 0.08, 7.12, 0.32, 2.51, 3.08, 1.63, 0.0, 0.37, 0.02, 0.27, 0.14, 0.01, 0.09, 1.12, 0.19, 0.49, 1.15, 0.05, 0.07, 0.06, 0.28, 0.25, 0.27, 0.09, 0.19, 0.0, 0.01, 0.0, 0.15, 0.02, 0.09, 0.22, 0.04], "other_optical_frequencies_cm-1": [55, 90, 112, 128, 180, 317, 380, 410, 479, 572, 962], "highest_polar_longitudinal_frequency_cm-1": 1075}, "measured": ["Measured: static permittivity 30 (orthorhombic)."], "structure": {"cell": {"a": 15.232, "b": 5.491, "c": 5.341}, "sites": [["Bi", "8b", 0.1654, 0.2186, 0], ["Si", "4a", 0, 0.3224, 0.4383], ["O", "4a", 0, 0.4777, 0.7037], ["O", "8b", 0.0909, 0.1742, 0.418], ["O", "8b", 0.2512, 0.4865, 0.2249]], "relaxed_in": "r²SCAN", "starting_structure": "a calculated one from the Materials Project"}, "ground_state": {"method": "r²SCAN", "program": "dft", "energy_above_hull_meV_per_atom": 11, "magnetic_order": "none"}, "notes_on_the_results": {"notes": ["Of the 30.2 that the ions add to the mean permittivity, 9.84 comes from the vibration at 59 cm⁻¹ (kinetic energy 78% Bi and 15% O), 7.12 from that at 78 cm⁻¹ (43% Bi, 37% O and 21% Si) and 3.08 from that at 126 cm⁻¹ (83% O and 15% Bi). The polar vibrations' mean frequency, weighted by what each adds and taken over inverse squares, is 82 cm⁻¹.", "The lowest optical vibration's kinetic energy is 96% Bi, and the highest one's 91% O.", "The remaining notes are on the crystal's structure and ground state.", "Without spin–orbit coupling, a wide gap in r²SCAN of an oxide of Bi is typically within about 10% of the measured edge of absorption."]}, "run_times": {"this_property": ["r²SCAN DFPT Γ-point phonons, permittivity and Born charges with their ground state (16 atoms, 36 k-points, 192-point k-mesh for the field's response in a reduced basis): 3.1 min on 16 vCPUs (AMD EPYC)."]}}